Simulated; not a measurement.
{"formula": "Fe13Ge2", "space_group": "P-1", "property": "magnetic moments under pressure", "method": {"name": "r²SCAN, from cells of slightly less and more volume with the shape and atoms relaxed, at 0 K", "program": "dft", "known_error": "In our tests of r²SCAN on three strongly magnetic metals, the net moment's fall with pressure was within 12% of the measured one in two of them, but three times too small in YFe₂, and in 29 crystals whose d ln m/d ln V was 1 or more, another meta-GGA found no magnetic order in half, and typically differed by a factor of two in the rest."}, "notes": ["The remaining notes are on the crystal's structure and ground state.", "r²SCAN puts the magnetic metals Cr, Fe and Co too low in energy beside many of their compounds, so one that has been made can seem unstable, most of all where that element is among its competing phases.", "r²SCAN can give a metal moments that are too large, or that the real one lacks, and can choose the wrong order."], "structure": {"cell": {"a": 4.716, "b": 6.432, "c": 6.52, "alpha": 66.79, "beta": 81.51, "gamma": 82.41}, "sites": [["Fe", "1a", 0, 0, 0], ["Fe", "2i", 0.1336, 0.8041, 0.4659], ["Fe", "2i", 0.1978, 0.2038, 0.1991], ["Fe", "2i", 0.277, 0.606, 0.9281], ["Fe", "2i", 0.3349, 0.0043, 0.6662], ["Fe", "2i", 0.4066, 0.3996, 0.3988], ["Fe", "2i", 0.4562, 0.8035, 0.131], ["Ge", "2i", 0.0718, 0.3973, 0.7441]], "relaxed_in": "r²SCAN", "starting_structure": "a calculated one from the Alexandria database"}, "values": {"log_moment_slope_with_log_volume": 0.71, "hydrostatic_bulk_modulus_GPa": 157}, "ground_state": {"method": "r²SCAN", "program": "dft", "energy_above_hull_meV_per_atom": 11, "magnetic_order": "ferromagnetic"}, "notes_on_the_results": {"notes": ["With 2% less and more volume (steps of 0.02 in ln V), and the shape and atoms relaxed, in the same magnetic order, the pressure changes by +3.31 and −2.99 GPa, which is a bulk modulus of 157 GPa. Each 1% of volume changes a by 0.31%, b by 0.31% and c by 0.38%, and the angles too.", "The integral of the spin density's size, which is 2.49 μB per atom, changes by −1.43% when squeezed and by +1.41% when stretched, so d ln m/d ln V is 0.71. The net moment changes by −0.446 and +0.448 μB per formula unit."]}, "run_times": {"this_property": ["r²SCAN relaxation in a fixed cell, 11 runs (15 atoms, 528 k-points, spin-polarised): from 74 s (1 step) to 2.3 min (4 steps) on 16 vCPUs, summing to 21 min."]}}